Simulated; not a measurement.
{"material": "A free film of polar orthorhombic (Pca2₁) Hf0.5Zr0.5O2 with (100) faces, 8 layers of cations thick, at its crystal's own lattice, with 2 × (O replaced by 2 F) on each face of the cell", "series": ["A free film of polar orthorhombic (Pca2₁) Hf0.5Zr0.5O2 with (100) faces, 8 layers of cations thick, at its crystal's own lattice, with both faces ended alike. What changes is the ending.", "A free film of polar orthorhombic (Pca2₁) Hf0.5Zr0.5O2 with (100) faces, at its crystal's own lattice, with 2 × (O replaced by 2 F) on each face of the cell. What changes is the thickness.", "A free film of a compound in the phase polar orthorhombic (Pca2₁) with (100) faces, 8 layers of cations thick, at its crystal's own lattice, with 2 × (O replaced by 2 F) on each face of the cell. What changes is the compound.", "A free film of Hf0.5Zr0.5O2 with faces that come from the fluorite cube's {100}, 8 layers of cations thick, at its crystal's own lattice, with 2 × (O replaced by 2 F) on each face of the cell. What changes is the phase and its face."], "method": "Plane-wave PAW DFT in VASP 6.6.1, with static nuclei and a 600 eV cutoff, on a neutral periodic film of Zr8Hf8O28F8 with 14 Å of vacuum and a dipole correction. It was cut from the crystal's r²SCAN+rVV10 structure (indexed on a cell of 5.248, 5.039 and 5.061 Å at 90.0°, 90.2° and 90.0°), with a face of 5.039 × 5.061 Å at 90.0°. Hf and Zr fill alternate planes, which cross the film. Energies are on a 2×2 k-mesh that is shifted off Γ. Levels are on a 2×2 one with Γ, which can miss a band's edge, and so are HSE06's energies, as differences from r²SCAN+rVV10's. One-shot HSE06 is HSE06's energy and levels on r²SCAN+rVV10's orbitals, without self-consistency. There is no vibrational energy, substrate or electrode. The learned potential PET-MAD, with an electrostatic term of ours, relaxed 1038 arrangements of a face on 1 cut of the crystal, with the inside held, and then 16 whole films. With its steps, r²SCAN+rVV10 relaxed 1 structure. No larger cell was searched, and no other phase unless the film fell into it. Every atom was free, with no symmetry. The other functionals' values are single points on that structure and on its crystal's. By our own marks, a film keeps its phase if at most a twentieth of its middle layers' bonds break, as few are new, and as vectors they lie within 0.35 Å of the crystal's on average. A bond that moves by over 1.2 Å counts as broken.", "known_errors": ["We have no measured energy for this sort of ending.", "The crystals' ionisation energies in HSE06, one-shot or self-consistent, against 9 from photoemission on oxides and GaN: 7% off on average (our mark is 10%), and 3 are too large in size; the changes between them are 71% off (mark 50%), and 24 of 27 go the right way. This missed our marks.", "A search with twice the effort, from another seed, found a lower form, by over 0.02 J/m², in 3 of 34 films with an ending or moved ions that keep their phase. The largest gain was 0.09 J/m², or 8% of their mean surface energy.", "The records give the forms so found, but a film with no such start may have missed as much.", "In PBEsol, Quantum ESPRESSO's energies for each area differ from VASP's by 1.1% on average, in 82 of our bare films.", "On average over the 306 of our bare Hf0.5Zr0.5O2 films that had both, one-shot HSE06 differs from self-consistent HSE06 by 0.2% in the energy for each area, +0.05 eV (+0.6%) in the ionisation energy and +0.13 eV (+2.4%) in the gap."], "thickness_at_the_crystal's_density_nm": 2.1, "r²SCAN+rVV10_phase": "Of the 70 bonds that its middle has as cut, it has broken 0, and it has made 0 new. As vectors they lie 0.01 Å from the crystal's. The coordination there is 6.8. So it keeps its phase.", "energies": {"about": "The film's energy over that of its crystal and the gases, for the area of its two faces, so it's their mean. The cell takes up 8 HF and gives off 4 H2O, as free molecules at 0 K.", "surface_energy_J_per_m2": {"r²SCAN+rVV10": -1.089, "r²SCAN": -1.238, "PBEsol": -1.026, "LDA": -1.152, "one-shot HSE06": -1.089, "HSE06": -1.094}, "the_compound's_usual_phase": "monoclinic (P2₁/c)", "the_film's_energy_over_that_phase's_crystal_and_the_gases_meV_per_cation": {"r²SCAN+rVV10": -178.0, "r²SCAN": -191.7, "PBEsol": -148.9, "LDA": -185.9, "one-shot HSE06": -150.6, "HSE06": -151.2}, "its_own_crystal's_part_of_that_meV_per_cation": {"r²SCAN+rVV10": 38.7, "r²SCAN": 54.6, "PBEsol": 55.2, "LDA": 43.3, "one-shot HSE06": 66.1, "HSE06": 66.5}, "coverage": "7.84 × (O replaced by 2 F) per nm²", "energy_of_the_change_from_the_bare_film_eV": {"for": "each (O replaced by 2 F)", "r²SCAN+rVV10": -2.365, "r²SCAN": -2.266, "PBEsol": -2.05, "LDA": -2.372, "one-shot HSE06": -2.027, "HSE06": -2.029, "methods_agree_on_the_sign": "yes"}}, "r²SCAN+rVV10_stress": {"about": "The film's stress beyond its crystal's, as the mean of its two faces. It's positive where a face would shrink, and x is along the cell's first axis.", "surface_stress_N_per_m": {"xx": 0.44, "yy": -0.5, "xy": 0.76}}, "r²SCAN+rVV10_polarisation": {"the_crystal's_bound_charge_by_formal_charges": "0.04 e on each face of the cell (3 μC/cm²), positive on the top", "cations'_mean_shift_against_the_anions_along_x_y_and_the_normal_A": {"in_the_crystal": [0.0, -0.288, 0.015], "in_the_film's_middle": [-0.001, -0.29, 0.006]}, "about_that_shift": "The film's is the crystal's, plus the mean change in each middle cation's offset from the centre of the 8 anions that are its nearest in the unstrained crystal.", "that_shift_in_the_middle_along_the_crystal's_as_percent_of_it": 100}, "levels_eV": {"the_top's_vacuum_over_the_bottom's": {"r²SCAN+rVV10": -0.19, "r²SCAN": -0.19, "PBEsol": -0.16, "LDA": -0.18, "HSE06": -0.22}, "about_the_edges": "Against the vacuum beside each face. The film's own edges are its last filled and first empty levels, wherever in the film they lie. The crystal's edges are those of the bulk, placed by the mean potential at the middle layers' cations, so they leave out surface states and confinement.", "the_film's_own_edges": {"r²SCAN+rVV10": {"top": {"ionisation_energy": 9.36, "electron_affinity": 4.92}, "bottom": {"ionisation_energy": 9.56, "electron_affinity": 5.12}, "gap": 4.44}, "one-shot HSE06": {"top": {"ionisation_energy": 10.12, "electron_affinity": 4.45}, "bottom": {"ionisation_energy": 10.31, "electron_affinity": 4.64}, "gap": 5.67}, "HSE06": {"top": {"ionisation_energy": 10.22, "electron_affinity": 4.64}, "bottom": {"ionisation_energy": 10.45, "electron_affinity": 4.87}, "gap": 5.58}}, "the_crystal's_edges": {"r²SCAN+rVV10": {"top": {"ionisation_energy": 9.32, "electron_affinity": 4.83}, "bottom": {"ionisation_energy": 9.51, "electron_affinity": 5.02}, "gap": 4.49}, "one-shot HSE06": {"top": {"ionisation_energy": 10.06, "electron_affinity": 4.36}, "bottom": {"ionisation_energy": 10.25, "electron_affinity": 4.55}, "gap": 5.71}, "HSE06": {"top": {"ionisation_energy": 10.17, "electron_affinity": 4.55}, "bottom": {"ionisation_energy": 10.4, "electron_affinity": 4.78}, "gap": 5.62}}, "change_in_the_crystal's_ionisation_energy_from_the_bare_film_as_the_faces'_mean": {"r²SCAN+rVV10": 1.51, "one-shot HSE06": 1.51, "HSE06": 1.63, "methods_agree_on_the_sign": "yes"}}, "r²SCAN+rVV10_structure": {"about": "Coordinations are Hoppe's effective ones, with their weighted bond lengths. An anion's charge is Bader's, with its hydrogens'. A face's anions are those down to 1.2 Å under its outer layer of cations.", "space_group_within_0.05_A": "P1", "its_cut_leaves_two_like_faces": false, "the_crystal": {"coordination": 6.8, "bond_A": 2.139, "bader_charge_e": 2.67, "anions": ["4 O on 3 cations at 2.11 Å, -1.33 e", "4 O on 4 cations at 2.18 Å, -1.34 e"]}, "layers_of_cations_from_the_top": {"coordination": [6.6, 6.8, 6.8, 6.8, 6.8, 6.8, 6.8, 6.5], "bond_A": [2.09, 2.142, 2.14, 2.14, 2.14, 2.14, 2.142, 2.085], "bader_charge_e": [2.76, 2.67, 2.67, 2.67, 2.67, 2.67, 2.67, 2.76]}, "spacings_between_them_A": [2.647, 2.625, 2.625, 2.625, 2.625, 2.625, 2.653], "their_changes_from_the_crystal's_percent": [0.9, 0.0, 0.0, 0.0, 0.0, 0.0, 1.1], "each_face's_anions_and_any_foreign_ones_inside": {"top": ["1 F on 1 cation at 1.90 Å, -0.67 e", "3 F on 2 cations at 2.09 Å, -0.73 e", "1 O on 3 cations at 2.12 Å, -1.33 e"], "bottom": ["1 F on 1 cation at 1.89 Å, -0.65 e", "3 F on 2 cations at 2.10 Å, -0.74 e", "1 O on 3 cations at 2.12 Å, -1.33 e"]}, "cell_A": [[5.039, 0.0, 0.0], [0.0, 5.061, 0.0], [0.0, 0.0, 36.2]], "fractional_positions": {"F": "0.0797 0.1508 0.8069; 0.5215 0.9491 0.7861; 0.5845 0.4466 0.7857; 0.0887 0.5966 0.7703; 0.0833 0.1156 0.2313; 0.5905 0.9588 0.2165; 0.5267 0.4562 0.2158; 0.0887 0.6728 0.1931", "Hf": "0.2683 0.2187 0.7625; 0.7313 0.2206 0.6870; 0.2689 0.2205 0.6144; 0.7312 0.2215 0.5418; 0.2686 0.2226 0.4693; 0.7310 0.2238 0.3968; 0.2695 0.2254 0.3245; 0.7249 0.2298 0.2541", "Zr": "0.7273 0.7213 0.7482; 0.2678 0.7198 0.6774; 0.7339 0.7208 0.6050; 0.2663 0.7220 0.5325; 0.7335 0.7232 0.4600; 0.2658 0.7245 0.3875; 0.7328 0.7274 0.3148; 0.2647 0.7279 0.2386", "O": "0.9381 0.0834 0.7356; 0.4499 0.4696 0.7197; 0.4670 0.9710 0.7165; 0.9210 0.5845 0.7008; 0.0693 0.0865 0.6627; 0.5425 0.4687 0.6480; 0.5391 0.9722 0.6439; 0.0756 0.5835 0.6284; 0.9308 0.0864 0.5902; 0.4597 0.4700 0.5758; 0.4608 0.9734 0.5713; 0.9255 0.5839 0.5558; 0.0691 0.0870 0.5176; 0.5399 0.4711 0.5034; 0.5393 0.9747 0.4988; 0.0745 0.5850 0.4833; 0.9306 0.0882 0.4451; 0.4600 0.4721 0.4309; 0.4601 0.9757 0.4264; 0.9250 0.5865 0.4107; 0.0699 0.0902 0.3726; 0.5388 0.4733 0.3583; 0.5408 0.9768 0.3541; 0.0737 0.5892 0.3381; 0.9244 0.0952 0.3005; 0.4662 0.4749 0.2857; 0.4487 0.9795 0.2823; 0.9337 0.5916 0.2651"}}, "run_times": ["a search of the faces with the learned potential PET-MAD, 5 runs (48 to 52 atoms): 145 to 307 s each on 16 vCPUs (AMD EPYC, Intel Xeon).", "relaxations with the learned potential PET-MAD, 3 runs (48 to 52 atoms): 40 to 57 s each on 8 vCPUs (AMD EPYC, Intel Xeon).", "a film's PBEsol single point in Quantum ESPRESSO (48 atoms): 823 s on 16 vCPUs (AMD EPYC).", "a crystal's PBEsol single point in Quantum ESPRESSO (12 atoms): 73 s on 8 vCPUs (AMD EPYC)."]}